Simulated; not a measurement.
{"formula": "Cu2Al5", "space_group": "C2/c", "property": "Bader charges", "method": {"name": "r²SCAN, with Bader's analysis of the density", "program": "our DFT code", "known_error": "In our tests on over 100 crystals, our DFT code's and VASP's mean charges of an element differed by 0.01 e in the median, and by about 0.3 e at most, in perchlorates, where our DFT code's match a calculation with all the electrons."}, "notes": ["Sites are numbered by element in the order of the structure's list, and are given only where an element's atoms differ by 0.05 e or more.", "A Bader charge is not an oxidation state: in a salt it's usually smaller, and in an alloy it also counts how the atoms share the space.", "Our own script averages the atoms' charges, and gives any maximum of the density on a bond between two like atoms of a non-metal or metalloid to those atoms.", "Electrons between the atoms, as in an electride, count as an atom's unless the density has a maximum there."], "structure": {"cell": {"a": 12.814, "b": 5.163, "c": 6.563, "beta": 101.44}, "sites": [["Cu", "8f", 0.1082, 0.2118, 0.0841], ["Al", "4e", 0, 0.8825, 0.25], ["Al", "8f", 0.09, 0.3454, 0.4415], ["Al", "8f", 0.2204, 0.0826, 0.8201]], "relaxed_in": "r²SCAN", "starting_structure": "a calculated one from the Alexandria database"}, "values": {"mean_charges_e": {"Cu": -3.16, "Al": 1.26}, "charges_of_unlike_sites_e": {"Al1": 1.36, "Al2": 1.17, "Al3": 1.3}, "mean_basin_volumes_Å3": {"Cu": 26.6, "Al": 10.6}}, "ground_state": {"method": "r²SCAN", "program": "our DFT code", "energy_above_hull_meV_per_atom": 118, "magnetic_order": "none"}, "run_times": {"this_property": ["Our DFT code, r²SCAN single point with Bader charges (14 atoms, 480 k-points): 28 s on 16 vCPUs (Intel Xeon)."]}}